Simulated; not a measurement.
{"formula": "Cs6HI3Cl2", "space_group": "C2/m", "property": "band gap", "method": {"name": "HSE06, without phonons or spin–orbit coupling, but for the values that name the coupling", "program": "dft"}, "notes": ["The change that spin–orbit coupling makes to the gap is from HSE06 made self-consistent with it.", "Coordinates of k are in the reciprocal axes of the conventional cell."], "structure": {"cell": {"a": 8.808, "b": 15.23, "c": 8.85, "beta": 109.4}, "sites": [["Cs", "4i", 0.2492, 0, 0.7827], ["Cs", "8j", 0.2303, 0.1604, 0.2107], ["H", "2a", 0, 0, 0], ["I", "2d", 0, 0.5, 0.5], ["I", "4h", 0, 0.1728, 0.5], ["Cl", "4g", 0, 0.3347, 0]], "relaxed_in": "r²SCAN+rVV10", "starting_structure": "a calculated one from the Alexandria database"}, "values": {"band_gap_eV": 4.31, "gap_type": "indirect", "valence_top_at": "zone-boundary point k = (0, 0, 0.5)", "conduction_bottom_at": "Γ", "least_direct_gap_eV": 4.4, "least_direct_gap_at": "Γ", "band_gap_with_spin_orbit_eV": 4.29, "least_direct_gap_with_spin_orbit_eV": 4.4}, "ground_state": {"method": "r²SCAN+rVV10", "program": "dft", "energy_above_hull_meV_per_atom": 53, "band_gap_eV": 3.65, "band_gap_with_spin_orbit_eV": 3.64, "magnetic_order": "none"}, "notes_on_the_results": {"on_the_method": {"known_error": "In our tests on ten ionic halides to which it gave 4 to 6 eV, HSE06 was 1.1 to 2.6 eV narrower than the measured band gap."}}, "run_times": {"this_property": ["HSE06 single point with band energies, 2 runs (12 atoms): 6 s (8 k-points, bands at 1 k-point) and 20 s (12 k-points, bands at 4 k-points) on 16 vCPUs.", "HSE06+SOC single point with band energies (12 atoms, 8 k-points, bands at 1 k-point): 22 s on 32 vCPUs (AMD EPYC).", "Together these used 19 vCPU-minutes."]}}